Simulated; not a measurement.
{"step": "Ir(Cp)* → Ir(cyclo[CCHCHCHCH])* + H*", "abbreviations": {"Cp": "cyclopentadienyl, C5H5"}, "face": "Ir(211)", "about": "Part of a network of reactions for the thermal atomic layer deposition of Ir on itself. The slab was cut from the crystal at rev-vdW-DF2's lattice (a = 3.859 Å), and is 8.5 Å thick, with its lowest 50% of atoms held. It has (111) terraces three atoms wide, between (100) steps. In rev-vdW-DF2's tests of this slab with Cl, CO and an adatom, a finer k-mesh than the energies' moved an energy of adsorption by up to 0.008 eV (0.4%), a wider cell (where the site was the same) by 0.009 eV (0.5%), and more held layers by 0.02 eV (1.2%), where the percentages are of those energies' mean size.", "method": "Plane-wave PAW DFT in our DFT code. rev-vdW-DF2 made the structures and vibrations, from starts that learned potentials proposed, and r²SCAN+rVV10, optB88-vdW and RPBE are single points on those structures. optB88-vdW is close kin to rev-vdW-DF2, so their agreement shows little, and RPBE has no dispersion, so it binds large fragments too weakly. A star marks what is adsorbed. Each fragment is alone in its cell on a clean face, where a film that grows is crowded and rough. Energies are electronic, with no zero-point energy unless they say so. The slab is Ir72, with its lowest 36 atoms held, in a cell of 1.09 nm² by 25 Å, with a dipole correction. Its k-mesh is 2×2 shifted for structures and 3×3 shifted for energies, which are extrapolated from a Gaussian smearing of 0.2 eV. Each energy had a search for lower electronic states. rev-vdW-DF2's also tested for a magnet, and the other methods have spin only where it found one. Wavenumbers are with the slab held still, so by the reduced mass the stretch of a bond to one of its atoms is too low, by up to about half where that atom is much the lighter. Reactants and products are each at their lowest found, and apart, from runs that aren't among those timed here. Atoms count as bonded within 1.22 times the sum of their covalent radii plus 0.1 Å, and hollows of different stacking aren't told apart.", "search": "The learned potential PET-MAD began 18 scans and 40 guesses with the bonds half made, and refined the lowest, which it also tried at 24 other places. Another learned potential climbed from 32 copies of the lowest tops. DFT tried 1 of the lowest paths, and a lower one may exist. Moves between sites and conformers are taken to be faster than the step. One calculator jumped between all these structures, which is the likely cause of any warning on its trajectory's energy.", "known_errors": ["Against 15 barriers of small molecules on Ru, Rh, Ir and NiAl, derived from measurements (three are those of functionals that match molecular beams, one of them RPBE), the mean absolute error was 0.41 eV (46% of the mean size) in rev-vdW-DF2, 0.50 (55%) in r²SCAN+rVV10, 0.35 (39%) in optB88-vdW and 0.16 (18%) in RPBE. On average rev-vdW-DF2 put the 7 from the gas 0.56 eV (77%) too low, the 5 splittings on the surface 0.29 eV (31%) too low and the 3 recombinations 0.28 eV (22%) too high. In rev-vdW-DF2, 29 differences between them of over 0.2 eV (0.87 on average) were 58% off, and 86% had the right sign. So rev-vdW-DF2 missed our pass mark (0.2 eV and 25%, with differences under 50% off and 85% right in sign). RPBE met it. Trends between faces are barely tested. No measured case had a halogen, a precursor or a large ligand, or was on Mo or a silicide.", "In all 26 whole reactions that were checked against tabulated enthalpies (of metal halides, carbonyls and RuO₄), all four methods put the way from the gaseous precursor to the film too far uphill, by a mean 1.6 to 1.9 eV a molecule (47% to 57% of the mean size). Their spread doesn't show this error, and how it's shared among the steps is unknown.", "A random 162 steps were searched again on PET-MAD alone, about three times as hard and from another seed. In rev-vdW-DF2 its top was over 0.1 eV lower (about 14% of a typical barrier) in 24, and that much higher in 11. Only 10 of the lower ones were converged saddles that lead to the products, and those were at most 0.5 eV lower.", "As a test of the program alone, VASP made r²SCAN+rVV10 single points on the same structures for 1099 steps of smaller fragments without spin. Its barriers differed from our DFT code's by a mean 0.004 eV (0.6% of their mean size), and by at most 0.03."], "outcome": "The top is a saddle that was converged on DFT's forces, with a negative curvature along its mode. DFT relaxations from its two sides gave the structures before and after it. Those could stop at 0.05 eV/Å, so either may be a shelf and no true minimum.", "top_above_the_reactants_eV": {"rev-vdW-DF2": 0.68, "r²SCAN+rVV10": 0.63, "optB88-vdW": 0.77, "RPBE": 0.78, "range": "0.15 eV, 21% of their mean size (0.14 eV without RPBE)"}, "reaction_energy_eV": {"rev-vdW-DF2": -0.19, "r²SCAN+rVV10": -0.32, "optB88-vdW": -0.08, "RPBE": 0.03, "range": "0.35 eV, 226% of their mean size (0.24 eV without RPBE)", "signs": "too near zero to tell"}, "rates": {"about": "By transition-state theory, at kT/h over the highest in free energy of the top and the two sides, with no tunnelling, diffusion or count of equivalent paths. Where two fragments meet, a constant is per site, and is to be multiplied by both coverages. The adsorbate's atoms vibrate harmonically on a rigid slab, with imaginary modes and those under 50 cm⁻¹ raised to that, which understates the entropy of what is loosely bound.", "°C": [200, 300, 400], "forward": {"rev-vdW-DF2_zero_point_change_to_the_top_eV": -0.16, "rev-vdW-DF2_prefactor_over_the_top_at_300_°C_per_s": "6.1e+12", "log10_rate_constant_per_s": {"rev-vdW-DF2": [7.2, 8.2, 9.0], "r²SCAN+rVV10": [7.8, 8.7, 9.4], "optB88-vdW": [6.3, 7.5, 8.3], "RPBE": [6.1, 7.3, 8.2], "range": [1.7, 1.4, 1.2], "range_without_RPBE": [1.5, 1.2, 1.1]}}, "backward": {"rev-vdW-DF2_zero_point_change_to_the_top_eV": -0.02, "rev-vdW-DF2_prefactor_over_the_top_at_300_°C_per_s": "1.3e+13", "log10_rate_constant_per_s": {"rev-vdW-DF2": [4.1, 5.7, 6.8], "r²SCAN+rVV10": [3.2, 5.0, 6.2], "optB88-vdW": [4.4, 5.9, 7.0], "RPBE": [5.3, 6.7, 7.7], "range": [2.1, 1.7, 1.5], "range_without_RPBE": [1.2, 0.9, 0.8]}}}, "in_rev-vdW-DF2": {"apart": {"Ir(Cp)*": "Ir to 5 Ir; C to 1 Ir (×3)", "Ir(cyclo[CCHCHCHCH])*": "Ir to 5 Ir; C to 1 Ir (×5)", "H*": "H to 2 Ir"}, "along_the_path": {"before": {"eV_against_the_top_on_the_structures_mesh": -0.4, "parting_C8–H9_Å": 1.1, "bonded": "Ir to 5 Ir; C to 1 Ir (×2)"}, "top": {"eV_against_the_top_on_the_structures_mesh": 0.0, "parting_C8–H9_Å": 1.54, "bonded": "Ir to 5 Ir; C to 1 Ir; C to 2 Ir; H to 1 Ir"}, "after": {"eV_against_the_top_on_the_structures_mesh": -0.71, "parting_C8–H9_Å": 2.87, "bonded": "Ir to 5 Ir; C to 1 Ir; C to 2 Ir; H to 2 Ir"}}, "at_the_top": {"bonds_to_the_slab_Å": {"Ir1–Ir(s)": [2.61, 2.63, 2.63, 2.74, 2.77], "C6–Ir(s)": [2.14], "C8–Ir(s)": [2.13, 2.15], "H9–Ir(s)": [1.68]}, "own_bonds_Å": {"Ir1–C2": 2.15, "Ir1–C4": 2.28, "C2–C4": 1.44, "C4–C6": 1.49, "C6–C8": 1.47, "Ir1–C10": 2.31, "C2–C10": 1.43, "C8–C10": 1.5}, "bader_charge_e": -0.09, "bader_charges_e": {"Ir1": 0.14, "C2": -0.1, "C4": -0.09, "C6": -0.09, "C8": -0.2, "C10": -0.06}, "work_function_eV": {"clean": 5.53, "with_it": 4.62}, "d_band_centre_of_the_bonded_atoms_when_clean_eV": -2.07, "largest_move_of_a_slab_atom_Å": 0.21, "wavenumbers_cm-1": "876i 92 109 141 146 206 227 288 323 385 439 578 597 749 775 789 802 841 866 926 949 1018 1041 1104 1220 1243 1331 1343 1836 3080 3089 3107 3122", "structure_Å": "Ir1 0.00 0.00 0.84; C2 0.87 -0.55 2.73; H3 1.17 0.29 3.36; C4 -0.39 -1.24 2.72; H5 -1.24 -0.97 3.34; C6 -0.21 -2.60 2.16; H7 -0.72 -3.48 2.58; C8 1.11 -2.62 1.51; H9 2.01 -3.84 1.81; C10 1.69 -1.27 1.79; H11 2.72 -1.00 1.54; Ir(s) -1.07 1.08 -1.28; Ir(s) 1.09 -0.66 -1.45; Ir(s) 1.40 1.88 -0.62; Ir(s) -0.44 -2.47 0.04; Ir(s) -2.52 -0.71 0.03; Ir(s) 1.81 -4.11 0.16"}}, "doubts": ["Some of these results are doubtful; see the notes after them."], "notes_on_the_results": {"doubts": ["Ir(cyclo[CCHCHCHCH])* has a ring that lies on the slab, and holds its Ir by only one carbon, so it's well on the way to splitting."]}, "run_times": ["a search for a fragment's poses with the learned potential PET-MAD (83 atoms): 585 s on 16 vCPUs (AMD EPYC).", "a search for a step's saddles with the learned potential PET-MAD (83 atoms): 926 s on 16 vCPUs (Intel Xeon).", "rev-vdW-DF2 search for a saddle and its ends in our DFT code, with the learned potential PET-MAD choosing the steps (83 atoms): 1,248 s on 16 vCPUs (Intel Xeon).", "rev-vdW-DF2 relaxation of a slab in our DFT code (72 atoms): 37 s on 16 vCPUs (AMD EPYC).", "rev-vdW-DF2 single point on a slab in our DFT code, with a search for lower electronic states, 3 runs (72 to 83 atoms): 23 to 738 s each on 16 vCPUs (AMD EPYC, Intel Xeon).", "r²SCAN+rVV10 single point on a slab in our DFT code, with a search for lower electronic states, 2 runs (72 to 83 atoms): 120 to 373 s each on 16 vCPUs (AMD EPYC, Intel Xeon).", "optB88-vdW single point on a slab in our DFT code, with a search for lower electronic states, 2 runs (72 to 83 atoms): 48 to 63 s each on 16 vCPUs (AMD EPYC).", "RPBE single point on a slab in our DFT code, with a search for lower electronic states, 2 runs (72 to 83 atoms): 37 to 45 s each on 16 vCPUs (AMD EPYC).", "searches for saddles and their ends with a learned potential, and not DFT (83 atoms): 20 s on one shared H100.", "rev-vdW-DF2 force constants of an adsorbate by finite differences in our DFT code, 2 runs (83 atoms): 713 to 774 s each on 16 vCPUs (AMD EPYC)."]}